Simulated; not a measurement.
{"formula": "Sc3NpS6", "space_group": "P2_1/m", "property": "Mössbauer parameters", "of": {"nucleus": "237Np"}, "method": {"name": "r²SCAN", "program": "dft", "known_error": "In our tests its isomer shifts missed 6 measured ones by 6 mm/s on average, of a range of 92."}, "notes": ["The parameters are for atoms at rest. They are calculated with harder PAW data than usual. Velocities are for the γ ray of 59.54 keV. The coupling is eQVzz, for the ground level's tabulated quadrupole moment Q of +3886 mb (Stone, IAEA, INDC(NDS)-0833, 2021).", "The isomer shift is against NpAl₂, from the density at the nucleus by a straight line that is fitted to the measured shifts of 6 sites. So few sites, of which only one is in a metal, make the known error itself unsure. The one of Np(VI) was missed by 16 mm/s when it was left out of the fit. We haven't compared this nucleus's calculated couplings with measured ones.", "Spin–orbit coupling is left out, which can move the gradients at and beside Np. In our tests it moved some heavy elements' by next to nothing, and Bi's in Bi₂Se₃ by over half.", "The gradients are those of the magnetic state, whose order, uneven filling of the orbitals or slight distortion can give a site a gradient or an asymmetry that the structure's symmetry forbids.", "The remaining notes are on the crystal's structure and ground state.", "A partly filled 5f shell has several states in r²SCAN, and a calculation can end in one that is up to 0.1 eV per atom above the lowest, with another gap and another ranking of the magnetic orders.", "The ground state's moments on neptunium are the spins alone, without the orbital moments that spin–orbit coupling brings. The real moments on neptunium, and their order, may be quite different, or they may vanish.", "r²SCAN puts the filled 5f levels of neptunium too high and the empty ones too low, so the real gap may be much wider than r²SCAN's.", "The ground state's two gaps alone don't show whether spin–orbit coupling has inverted the bands.", "With spin–orbit coupling a gap in r²SCAN is usually too narrow, unless the bands are inverted, so it needn't be nearer the real one than the gap without.", "r²SCAN can choose the wrong magnetic order, or give one to a crystal that really has none."], "caution": "The crystal's structure or ground state is in some doubt; see the notes after the results.", "structure": {"cell": {"a": 10.67, "b": 3.797, "c": 10.841, "beta": 109.45}, "sites": [["Sc", "2e", 0.0532, 0.25, 0.1633], ["Sc", "2e", 0.3411, 0.25, 0.9111], ["Sc", "2e", 0.8218, 0.25, 0.4999], ["Np", "2e", 0.446, 0.25, 0.3011], ["S", "2e", 0.0239, 0.25, 0.3874], ["S", "2e", 0.1091, 0.25, 0.9434], ["S", "2e", 0.3772, 0.25, 0.5371], ["S", "2e", 0.5816, 0.25, 0.9123], ["S", "2e", 0.7019, 0.25, 0.2496], ["S", "2e", 0.7729, 0.25, 0.7321]], "relaxed_in": "r²SCAN", "starting_structure": "a calculated one from the Alexandria database"}, "values": {"sites": {"Np": {"isomer_shift_mm_per_s": 24, "quadrupole_coupling_mm_per_s": null}}}, "ground_state": {"method": "r²SCAN", "program": "dft", "energy_above_hull_meV_per_atom": 15, "magnetic_order": "ferromagnetic", "kind_of_order_is_decided_in_this_method": false}, "notes_on_the_results": {"notes": ["At Np the calculation gives a quadrupole coupling eQVzz of +15.77 mm/s, from Vzz = +8.06 at 43° to its shortest bond (to S) and η = 0.43, with Vzz in 10²¹ V/m².", "No quadrupole coupling is given as a value, since the f shell may be partly filled, and this calculation can't be relied on for which of its orbitals are filled.", "No hyperfine field is given, since at Np it usually comes mostly from the 5f electrons' orbital moment, which needs spin–orbit coupling.", "The remaining notes are on the crystal's structure and ground state.", "The magnetic order is undecided, since the lowest states are too close to rank with confidence."]}, "run_times": {"this_property": ["r²SCAN single point with electric field gradients (20 atoms, 100 k-points, spin-polarised, 800 eV cutoff): 2.6 min on 16 vCPUs (Intel Xeon)."]}}